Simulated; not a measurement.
{"formula": "Y8CP3S4", "space_group": "R-3m", "property": "electric field gradients and quadrupole couplings", "method": {"name": "r²SCAN", "program": "dft", "known_error": "In our tests on 74 crystals, 83 quadrupole couplings of various elements lay typically 10% from the measured ones, and within 25% four times in five, though small ones can be far off."}, "notes": ["The gradients are for atoms at rest. Vzz is the tensor's principal value of largest size. A coupling is the size of eQVzz/h, for the isotope's tabulated quadrupole moment Q (Stone, IAEA, INDC(NDS)-0833, 2021). A site's number counts its element's sites in the structure's order."], "caution": "Some of these results are doubtful; see the notes after them.", "structure": {"cell": {"a": 7.835, "c": 19.286}, "sites": [["Y", "6c", 0, 0, 0.2526], ["Y", "18h", 0.1571, 0.8429, 0.0764], ["C", "3a", 0, 0, 0], ["P", "9e", 0.5, 0, 0], ["S", "3b", 0, 0, 0.5], ["S", "9d", 0.5, 0, 0.5]], "relaxed_in": "r²SCAN", "starting_structure": "a calculated one from the Alexandria database"}, "values": {"sites": {"Y1": {"Vzz_1e21_V_per_m2": 0.54, "asymmetry": 0.0}, "Y2": {"Vzz_1e21_V_per_m2": -0.81, "asymmetry": 0.7}, "C": {"Vzz_1e21_V_per_m2": 0.25, "asymmetry": 0.0}, "P": {"Vzz_1e21_V_per_m2": 0.51, "asymmetry": 0.44}, "S1": {"Vzz_1e21_V_per_m2": -0.84, "asymmetry": 0.0, "Vzz_axis": "along c", "isotope": "33S", "quadrupole_coupling_size_MHz": 1.4, "highest_NQR_line_MHz": 0.701}, "S2": {"Vzz_1e21_V_per_m2": 0.87, "asymmetry": 0.29, "Vzz_axis": "at 48° to its shortest bond (to Y)", "isotope": "33S", "quadrupole_coupling_size_MHz": 1.46, "highest_NQR_line_MHz": 0.738}}}, "ground_state": {"method": "r²SCAN", "program": "dft", "energy_above_hull_meV_per_atom": 23, "magnetic_order": "none"}, "notes_on_the_results": {"notes": ["By Löwdin's projections, S1's p orbital along the axis of Vzz holds 1.62 electrons, and the two across it 1.62 each on average; S2's p orbital along the axis of Vzz holds 1.59 electrons, and the two across it 1.60 each on average. These counts move charge from anions to cations, so they compare only between sites with like neighbours, and to about 0.03 electron. In our tests an imbalance of under 0.2 electron followed the gradient poorly.", "At Y1, Y2, C and P, a coarser mesh of k-points may change the gradient by up to a quarter, or by 0.04 × 10²¹ V/m² where it is small."]}, "run_times": {"this_property": ["r²SCAN single point with electric field gradients, 2 runs (16 atoms): 7 s (8×8×8 k-mesh) and 7 s (320 k-points) on 16 vCPUs (AMD EPYC).", "r²SCAN single point (16 atoms, 9×9×9 k-mesh): 20 s on 16 vCPUs (AMD EPYC).", "Together these used 9.1 vCPU-minutes."]}}